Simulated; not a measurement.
{"material": "amorphous Al₀.₈Si₀.₂N₁.₀₇ on monolayer WSe₂", "family": "amorphous insulators on monolayer channels", "design": {"channel": "WSe2", "host": "Al", "guest": "Si", "share": 0.2, "nitrogen": 1}, "what": "one cell of amorphous Al₀.₈Si₀.₂N₁.₀₇", "formula": "Al48N64Si12", "method": "Quenched from the melt with the learned potential PET-MAD, which also gave the vibrations, and relaxed with its cell in r²SCAN (our DFT code). The gap with vibrations is from one snapshot, so its difference from the gap at rest is noisy. A gap is at Γ. It passes over one filled level for every 20 anions, and up to as many empty ones that are spread over fewer than ten atoms. This cell has a bond between two anions. With no level passed over, filled or empty, its r²SCAN gap is 1.46 eV. Our DFT code is version 0.2.0, and VASP is version 6.6.1, in our patched build r10. PET-MAD gives forces in two ways, as the gradient of its energy and by a quicker direct prediction, which needn't agree with it. This cell was quenched with the gradient, and the glasses in the method's own check against measurements with the direct forces. The optical permittivity is from r²SCAN in VASP.", "check_against_measurements": {"summary": "This method failed its check, against 20 barriers for holes by photoemission on MoS₂ and WS₂ of one or more layers. A change of insulator was 1.31 eV off (root mean square), where 0.5 was allowed and predicting no change gives 1.28. The values were 1.0 eV off, and the worst, one each of TiO₂ and ZnO, 2.5 eV. Three changes of channel on silica were 0.95 eV off, against 0.57. Six conduction edges by internal photoemission were from 0.4 eV too low to 1.4 eV too high. These figures are from before hydrogen was tethered to the anions in the melt. The channel's gap, which the barrier for electrons subtracts, is unchecked, as are the density, the permittivity and the bonds.", "properties": {}}, "caveats": ["By our own rule, a cell is partly crystallised if its cations' strongest Bragg peak is over half a perfect crystal's. Glassy ones have 0.15 to 0.4 of it, and some lie between.", "The hybrid's gaps of these glasses can miss those of real films by about 2 eV either way. Silica's is 9.9 eV against a measured 8.9 (Afanas'ev and Stesmans, 2000)."], "quench_ps": 13.8, "partly_crystallised": false, "density_g_cm3": 3.154, "optical_permittivity_zz": 4.688, "gap_ev": {"r2scan": 3.638, "hse06": 4.386, "dielectric_dependent_pbe0": 4.824, "dielectric_dependent_pbe0_with_vibrations": 4.459}, "cations": {"Al": {"anions_around": 4.146, "median_bond_angstrom": 1.912}, "Si": {"anions_around": 4.083, "median_bond_angstrom": 1.762}}, "largest_force_left_ev_angstrom": 0.043, "structure_from_learned_potential": {"lattice_angstrom": [[11.017, 0.0, 0.0], [0.0, 11.017, 0.0], [0.0, 0.0, 11.017]], "sites_fractional": [["Si", 0.5764, 0.098, 0.0441], ["N", 0.5514, 0.1185, 0.6712], ["N", 0.2501, 0.0923, 0.248], ["N", 0.0506, 0.9809, 0.1916], ["N", 0.6742, 0.2678, 0.3439], ["N", 0.5184, 0.0287, 0.3794], ["N", 0.3962, 0.7412, 0.6973], ["Al", 0.3195, 0.3418, 0.6515], ["N", 0.5984, 0.5158, 0.3609], ["Si", 0.6921, 0.6247, 0.4434], ["N", 0.4744, 0.3343, 0.5169], ["N", 0.6823, 0.5995, 0.113], ["N", 0.5706, 0.3913, 0.1273], ["N", 0.561, 0.8022, 0.024], ["Al", 0.0402, 0.8319, 0.4867], ["N", 0.0983, 0.3389, 0.861], ["Al", 0.9159, 0.5939, 0.849], ["Al", 0.1485, 0.496, 0.8183], ["Al", 0.2205, 0.2672, 0.1948], ["Al", 0.9638, 0.3351, 0.9885], ["N", 0.1901, 0.0996, 0.9762], ["Al", 0.7656, 0.3546, 0.7596], ["Al", 0.8293, 0.8435, 0.3067], ["Al", 0.6945, 0.2875, 0.1793], ["Al", 0.3214, 0.8799, 0.7433], ["Al", 0.0841, 0.336, 0.4701], ["Al", 0.36, 0.6081, 0.7907], ["Si", 0.1966, 0.5114, 0.3395], ["N", 0.0658, 0.2702, 0.1206], ["Al", 0.3385, 0.3348, 0.4085], ["Al", 0.0483, 0.589, 0.1135], ["Al", 0.1883, 0.7619, 0.9673], ["Si", 0.8114, 0.0843, 0.8823], ["N", 0.5948, 0.9033, 0.5634], ["Al", 0.691, 0.0302, 0.6294], ["Al", 0.5543, 0.7665, 0.6523], ["Al", 0.4715, 0.0263, 0.5505], ["N", 0.837, 0.5818, 0.4784], ["N", 0.0539, 0.75, 0.0715], ["N", 0.6632, 0.7582, 0.7784], ["Al", 0.4646, 0.1223, 0.8246], ["N", 0.8347, 0.3402, 0.1179], ["Al", 0.0565, 0.7671, 0.7228], ["N", 0.8387, 0.1135, 0.5456], ["Al", 0.29, 0.825, 0.4879], ["N", 0.4197, 0.7551, 0.3931], ["Al", 0.9251, 0.8317, 0.0016], ["N", 0.072, 0.0964, 0.7096], ["N", 0.0656, 0.0229, 0.4473], ["N", 0.8196, 0.0151, 0.3247], ["Al", 0.816, 0.8218, 0.742], ["Al", 0.6633, 0.1046, 0.331], ["N", 0.6639, 0.0359, 0.9312], ["Al", 0.3264, 0.7346, 0.2379], ["Al", 0.5566, 0.8573, 0.4044], ["N", 0.4, 0.2628, 0.2546], ["N", 0.5924, 0.6217, 0.5689], ["N", 0.9389, 0.8495, 0.6193], ["Si", 0.8492, 0.2727, 0.5208], ["Al", 0.2646, 0.0091, 0.0972], ["N", 0.2059, 0.8514, 0.3307], ["Si", 0.4337, 0.8917, 0.0179], ["Al", 0.3015, 0.5337, 0.0742], ["Al", 0.0092, 0.2541, 0.7464], ["N", 0.362, 0.2628, 0.7965], ["N", 0.3128, 0.977, 0.5863], ["N", 0.801, 0.5178, 0.7545], ["Si", 0.9237, 0.0935, 0.4101], ["Al", 0.4172, 0.0951, 0.2647], ["Al", 0.172, 0.5877, 0.5854], ["Si", 0.6125, 0.3669, 0.4391], ["N", 0.7963, 0.9934, 0.7507], ["N", 0.7174, 0.341, 0.563], ["N", 0.3214, 0.5111, 0.4291], ["Si", 0.4438, 0.3078, 0.1127], ["Al", 0.8087, 0.0213, 0.1499], ["N", 0.9677, 0.7584, 0.3486], ["N", 0.1628, 0.7545, 0.5705], ["Al", 0.4853, 0.3668, 0.8807], ["N", 0.9181, 0.7573, 0.8538], ["Al", 0.6331, 0.5567, 0.7488], ["N", 0.9431, 0.5253, 0.2385], ["N", 0.9623, 0.3461, 0.6063], ["Al", 0.0482, 0.1096, 0.082], ["Si", 0.9524, 0.5995, 0.3761], ["N", 0.4354, 0.9499, 0.8646], ["N", 0.2249, 0.2573, 0.5378], ["Al", 0.5416, 0.6343, 0.0051], ["N", 0.6701, 0.1187, 0.1623], ["Al", 0.4571, 0.5986, 0.4568], ["N", 0.4489, 0.0202, 0.1077], ["N", 0.1691, 0.8583, 0.8248], ["Al", 0.572, 0.2793, 0.6401], ["N", 0.5, 0.2198, 0.9851], ["N", 0.2703, 0.4959, 0.6949], ["Al", 0.9623, 0.3407, 0.2352], ["Si", 0.1483, 0.9977, 0.3113], ["N", 0.6838, 0.7596, 0.3392], ["N", 0.3102, 0.3637, 0.0497], ["N", 0.1723, 0.3596, 0.3219], ["N", 0.0781, 0.5317, 0.4488], ["N", 0.9536, 0.5134, 0.9908], ["N", 0.9482, 0.9924, 0.9395], ["N", 0.6047, 0.37, 0.7713], ["Al", 0.9089, 0.5148, 0.6216], ["Al", 0.9333, 0.015, 0.6527], ["N", 0.9428, 0.2528, 0.3869], ["Al", 0.6087, 0.8838, 0.8762], ["Al", 0.1846, 0.095, 0.5776], ["N", 0.2386, 0.6029, 0.9278], ["Al", 0.2372, 0.2614, 0.9207], ["N", 0.8116, 0.8537, 0.1322], ["N", 0.4972, 0.5485, 0.8712], ["Al", 0.8256, 0.5063, 0.109], ["N", 0.441, 0.606, 0.1491], ["N", 0.2999, 0.8369, 0.0772], ["Si", 0.5685, 0.5251, 0.2014], ["Al", 0.6764, 0.7626, 0.1494], ["Al", 0.0732, 0.8139, 0.2217], ["N", 0.8586, 0.2342, 0.8321], ["N", 0.0394, 0.5873, 0.7169], ["Al", 0.1052, 0.0122, 0.8566], ["N", 0.8927, 0.096, 0.0256], ["N", 0.2001, 0.5965, 0.2059]]}, "structure_after_r2scan": {"lattice_angstrom": [[11.04, 0.034, 0.076], [0.034, 11.024, 0.133], [0.076, 0.133, 10.943]], "sites_fractional": [["Si", 0.5724, 0.1024, 0.0423], ["N", 0.5509, 0.1163, 0.6674], ["N", 0.2492, 0.0955, 0.247], ["N", 0.0645, 0.9758, 0.185], ["N", 0.6755, 0.2668, 0.3438], ["N", 0.5132, 0.0343, 0.3783], ["N", 0.3969, 0.7445, 0.6972], ["Al", 0.3223, 0.3433, 0.6479], ["N", 0.604, 0.5163, 0.3649], ["Si", 0.7, 0.6211, 0.4564], ["N", 0.4765, 0.336, 0.5181], ["N", 0.6797, 0.6116, 0.1179], ["N", 0.5692, 0.397, 0.1326], ["N", 0.5535, 0.8035, 0.0076], ["Al", 0.0431, 0.832, 0.4851], ["N", 0.0951, 0.3394, 0.8627], ["Al", 0.9146, 0.5936, 0.8505], ["Al", 0.1498, 0.4964, 0.8206], ["Al", 0.2198, 0.2684, 0.1951], ["Al", 0.9656, 0.343, 0.9942], ["N", 0.1831, 0.1012, 0.9745], ["Al", 0.7628, 0.3508, 0.7604], ["Al", 0.8298, 0.8363, 0.3065], ["Al", 0.6928, 0.2902, 0.1777], ["Al", 0.3216, 0.8828, 0.7424], ["Al", 0.087, 0.337, 0.4702], ["Al", 0.3614, 0.6093, 0.7899], ["Si", 0.2018, 0.5109, 0.3391], ["N", 0.062, 0.2701, 0.1249], ["Al", 0.3423, 0.332, 0.4057], ["Al", 0.0474, 0.59, 0.1177], ["Al", 0.1879, 0.7615, 0.9678], ["Si", 0.8094, 0.0807, 0.8806], ["N", 0.5942, 0.9033, 0.5562], ["Al", 0.6892, 0.0252, 0.6244], ["Al", 0.5557, 0.7658, 0.6466], ["Al", 0.4716, 0.0229, 0.5458], ["N", 0.8438, 0.571, 0.4867], ["N", 0.0528, 0.7501, 0.0723], ["N", 0.6637, 0.7586, 0.7738], ["Al", 0.4634, 0.1233, 0.8188], ["N", 0.8331, 0.3475, 0.118], ["Al", 0.0563, 0.7676, 0.7244], ["N", 0.8383, 0.1112, 0.5431], ["Al", 0.295, 0.821, 0.4921], ["N", 0.4228, 0.7491, 0.4007], ["Al", 0.9203, 0.8282, 0.0042], ["N", 0.0696, 0.0956, 0.7086], ["N", 0.0644, 0.0231, 0.4444], ["N", 0.8213, 0.0149, 0.3204], ["Al", 0.816, 0.8201, 0.7402], ["Al", 0.6596, 0.1037, 0.3301], ["N", 0.6594, 0.039, 0.9292], ["Al", 0.3478, 0.7401, 0.2379], ["Al", 0.562, 0.8541, 0.381], ["N", 0.3985, 0.2628, 0.2544], ["N", 0.5931, 0.6121, 0.5785], ["N", 0.9412, 0.8506, 0.6193], ["Si", 0.8518, 0.2707, 0.5219], ["Al", 0.2546, 0.0069, 0.0984], ["N", 0.2118, 0.8526, 0.334], ["Si", 0.4306, 0.8966, 0.0125], ["Al", 0.3007, 0.5364, 0.0757], ["Al", 0.0079, 0.252, 0.749], ["N", 0.3612, 0.2644, 0.7966], ["N", 0.3115, 0.976, 0.585], ["N", 0.8012, 0.5131, 0.7606], ["Si", 0.9219, 0.0926, 0.4066], ["Al", 0.4151, 0.0945, 0.2601], ["Al", 0.1676, 0.5886, 0.5892], ["Si", 0.6152, 0.3661, 0.4385], ["N", 0.7936, 0.9904, 0.75], ["N", 0.7198, 0.3383, 0.563], ["N", 0.3307, 0.5053, 0.4193], ["Si", 0.4438, 0.3138, 0.1141], ["Al", 0.7978, 0.0173, 0.1475], ["N", 0.9743, 0.7557, 0.3487], ["N", 0.1626, 0.7535, 0.573], ["Al", 0.4831, 0.3682, 0.8776], ["N", 0.9177, 0.7563, 0.8543], ["Al", 0.6326, 0.553, 0.7475], ["N", 0.9415, 0.5248, 0.2437], ["N", 0.9647, 0.3428, 0.6061], ["Al", 0.0435, 0.112, 0.0841], ["Si", 0.9557, 0.5979, 0.3807], ["N", 0.431, 0.9567, 0.8583], ["N", 0.2282, 0.2564, 0.5375], ["Al", 0.5441, 0.637, 0.0021], ["N", 0.6662, 0.123, 0.1596], ["Al", 0.4621, 0.5922, 0.4606], ["N", 0.4436, 0.024, 0.1011], ["N", 0.1682, 0.8586, 0.8244], ["Al", 0.5738, 0.2767, 0.6396], ["N", 0.501, 0.2292, 0.9875], ["N", 0.2714, 0.4971, 0.694], ["Al", 0.9588, 0.3441, 0.237], ["Si", 0.1511, 0.9965, 0.3112], ["N", 0.7031, 0.752, 0.3722], ["N", 0.3061, 0.3646, 0.0516], ["N", 0.1728, 0.3609, 0.3211], ["N", 0.0841, 0.5312, 0.4507], ["N", 0.956, 0.5178, 0.9949], ["N", 0.9432, 0.9897, 0.9385], ["N", 0.6034, 0.3672, 0.7691], ["Al", 0.9121, 0.5084, 0.6283], ["Al", 0.9324, 0.014, 0.6525], ["N", 0.9436, 0.2531, 0.3872], ["Al", 0.6064, 0.8874, 0.8666], ["Al", 0.1853, 0.0942, 0.5761], ["N", 0.2391, 0.6036, 0.9261], ["Al", 0.2356, 0.2609, 0.9209], ["N", 0.8052, 0.851, 0.1326], ["N", 0.4978, 0.5462, 0.8717], ["Al", 0.8233, 0.5157, 0.1142], ["N", 0.4396, 0.6067, 0.1483], ["N", 0.299, 0.838, 0.075], ["Si", 0.5697, 0.5308, 0.2043], ["Al", 0.6489, 0.7856, 0.156], ["Al", 0.0857, 0.8082, 0.2224], ["N", 0.8549, 0.2287, 0.8273], ["N", 0.0387, 0.5852, 0.7198], ["Al", 0.1022, 0.0106, 0.8574], ["N", 0.8909, 0.091, 0.0256], ["N", 0.1979, 0.5979, 0.2053]]}, "run_times": ["r²SCAN and HSE06 on the channel in our DFT code, 2 runs (3 to 12 atoms): 24 to 45 s each on 16 vCPUs (AMD EPYC, Intel Xeon).", "melt and quench of the film with PET-MAD, 16 runs (176 atoms): 1,138 to 3,242 s each on 4 vCPUs (AMD EPYC, Intel Xeon).", "relaxation of the sheet on the film with PET-MAD and D3, 16 runs (212 atoms): 374 to 795 s each on 4 vCPUs (AMD EPYC, Intel Xeon).", "r²SCAN+rVV10 relaxation of the stack in our DFT code, 16 runs (212 atoms): 62 to 147 s each on 16 vCPUs (AMD EPYC, Intel Xeon).", "melt, quench and vibrations of the glass with PET-MAD, on its energy's gradient, 6 runs (124 atoms): 4,889 to 4,981 s each on 4 vCPUs (AMD EPYC).", "r²SCAN relaxation of the glass in our DFT code, 6 runs (124 atoms): 65 to 407 s each on 16 vCPUs (AMD EPYC).", "levels of the glass in our DFT code, once with HSE06 and twice with dielectric-dependent PBE0, 6 runs (124 atoms): 93 to 355 s each on 16 vCPUs (AMD EPYC).", "r²SCAN bands of the glass on 2×2×2 k-points in our DFT code (124 atoms): 27 s on 16 vCPUs (AMD EPYC)."]}